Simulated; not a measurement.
{"formula": "Sc3Pt2Ga3", "space_group": "P-62m", "property": "optical response and colour of a metal", "method": {"name": "r²SCAN", "program": "dft", "known_error": "In our tests on 21 metals, its reflectance near 633 nm missed the measured one by 4 percentage points in the median, but by 19 to 28 in copper, TiN and AuAl₂, and in an earlier test by 38 in VN."}, "notes": ["The spectrum is that of independent particles, without local fields or spin–orbit coupling. The free electrons' damping isn't calculated, but taken as 0.1 eV. The transitions between bands are smeared by 0.1 eV, and their lifetimes, which would smooth peaks and dips, are left out.", "A reflectance is a flat surface's at normal incidence, and the colour is that of its mirror reflection in daylight. They and ε are means over polarisations. The film is free-standing and has that mean ε, and the sunlight is AM1.5G. The sphere is far smaller than the wavelength, and a value for a range is a mean over photon energy. The dip is the lowest clear local minimum from 390 to 750 nm, and its place is only rough.", "The lowest plasmon is taken as the first energy at which ε₁ rises through zero with an ε₂ under 2, or under 5 if that zero is sharp. The strongest peak of energy loss can lie far higher. Over 8 eV ε₁ often grazes zero, so the plasmon can be many eV wide, and another zero could have counted. Its energy hasn't been tested against measurement."], "values": {"unscreened_plasma_energy_of_free_electrons_eV": 4.33, "least_unscreened_plasma_energy_over_polarisations_eV": 2.98, "polarisation_of_plasmon_and_onset": "along c", "lowest_plasmon_eV": 13.41, "interband_onset_eV": null, "reflectance_percent": {"450 nm": 51, "550 nm": 58, "633 nm": 64, "650 nm": 65}, "permittivity_at_633_nm": {"ε1": -9.4, "ε2": 19}, "dip_in_reflectance": {"wavelength_nm": 420, "reflectance_percent": 47}, "interband_ε2": {"0.5 eV": 62, "0.75 eV": 43, "1 eV": 55, "1.25 eV": 43, "1.5 eV": 29, "2 eV": 18, "3 eV": 13, "5 eV": 8.6}, "plasmonic_quality_−ε1/ε2_at_633_nm": 0.49, "colour_CIELAB": {"L*": 81, "a*": 2, "b*": 7, "C*": 8}, "sunlight_absorbed_by_an_opaque_piece_percent": 35, "daylight_through_a_10_nm_film_percent": 26, "width_of_hyperbolic_range_eV": 0.0, "absorption_of_a_small_sphere_in_water_um2_per_um3": {"400 to 700 nm": 18, "700 to 1350 nm": 3.6}, "mean_interband_ε2_from_800_to_2500_nm": 45}, "structure": {"cell": {"a": 7.074, "c": 3.359}, "sites": [["Sc", "3f", 0.4076, 0, 0], ["Pt", "2d", "1/3", "2/3", 0.5], ["Ga", "3g", 0.7689, 0, 0.5]], "relaxed_in": "r²SCAN", "starting_structure": "a calculated one from the Alexandria database"}, "ground_state": {"method": "r²SCAN", "program": "dft", "energy_above_hull_meV_per_atom": 92, "magnetic_order": "none"}, "notes_on_the_results": {"notes": ["The free electrons' plasma energy is 4.33 eV (3.0 across c and 6.2 along c). The plasmon is given for light polarised along c, where the crystal conducts best. That polarisation's ε₁ first rises through zero at 2.92 eV, but with an ε₂ of 12 that is too damped to count as a plasmon. The lowest zero that is sharp, or has little loss, is the plasmon at 13.41 eV.", "For light polarised along c, the ε₂ of the transitions between bands is already over 1 at 0.3 eV, the lowest energy that is looked at, so no onset is given. A clear window, in which it stays under 1 just above the plasmon, is looked for only where the plasmon lies under 5 eV.", "At 633 nm, depending on the polarisation, it reflects 65% across c and 62% along c, a contrast of 3 points.", "The absorption of a small sphere of it in water has no strong, clear peak between 0.5 and 5 eV, but rises to 60 μm² per μm³ by 5 eV. The sphere's plasmon needs ε₁ near −3.5 and a small ε₂.", "From 0.68 eV to 1.11 eV, ε₁ is negative for one polarisation and positive for another, and that is the widest of several such stretches. But to count as hyperbolic it has to be larger in size than ε₂ in both, and no such range is 0.05 eV wide. Within that stretch it comes nearest at 0.88 eV, where ε is 15 + 53i across c and −30 + 47i along c."]}, "run_times": {"this_property": ["r²SCAN single point with independent-particle optics (8 atoms, 468 k-points, 125 bands, k·p interpolation between the k-points): 78 s on 4 vCPUs (AMD EPYC)."]}}